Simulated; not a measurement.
{"formula": "Pd5Pt6Al", "space_group": "Immm", "property": "orbital make-up of the electronic states", "method": {"name": "r²SCAN, with Löwdin's projections of the states", "program": "our DFT code", "known_error": "In our tests on 61 crystals, our DFT code and VASP agreed within 0.05 eV on a centre and 1 point on a share nine times in ten, but another choice of orbitals often changes a share by 10 to 60% of itself, and typically moves a centre by 0.1 eV, or by 0.3 for an early metal's d and 0.7 for a metal's p."}, "notes": ["Our DFT code projects the states on free atoms' orbitals, made orthogonal by Löwdin's method, and our own script averages over energy, so counts and shares are approximate.", "A shell's centre is the mean energy of the middle 80% of its filled states, over all its element's atoms, and its marks are the means around their 10% and 90% points. Its count includes its share of the bonds, so a formally empty shell has one too.", "Energies are from the Fermi level, and states are counted down to −12 eV, or −17 for Al 3p. A shell may have gaps between its marks, so its centre is a mean and needn't be a level. Weight in a distant band can pull a mark far out, and the centre too.", "Densities of states are of both spins, and are converged to about 5%, except beside narrow peaks and in dips. Those at the Fermi level are averaged over about 0.1 eV, so beside a steep edge they take in its tail.", "The rest of the states lies in shells that aren't named, such as most elements' outer s, or in no orbital, as between the atoms. Most metals' empty p shells aren't projected on, so their neighbours' counts and shares take in part of that weight.", "These states are calculated without spin–orbit coupling, which would split Pt 5d."], "values": {"filled_shells": {"Pd 4d": {"electrons_per_atom": 9.2, "centre_eV": -2.84, "lower_mark_eV": -5.3, "upper_mark_eV": -0.6}, "Pt 5d": {"electrons_per_atom": 9.0, "centre_eV": -3.2, "lower_mark_eV": -5.6, "upper_mark_eV": -0.7}, "Al 3p": {"electrons_per_atom": 2.1, "centre_eV": -4.68, "lower_mark_eV": -7.1, "upper_mark_eV": -1.5}}, "states_at_the_fermi_level_per_eV_per_atom": 1.22, "mean_states_per_eV_per_atom_in_ranges_from_the_fermi_level": {"−1.5 to 0 eV": 1.36, "−0.3 to 0 eV": 1.46, "0 to 0.3 eV": 0.93, "0 to 1.5 eV": 0.46}, "shares_at_the_fermi_level_percent": {"Pt 5d": 52, "Pd 4d": 41, "Al 3p": 1, "the rest": 6}, "states_at_the_fermi_level_per_eV_per_atom_of_its_element": {"Pd 4d": 1.21, "Pt 5d": 1.28, "Al 3p": 0.14}}, "structure": {"cell": {"a": 3.885, "b": 7.837, "c": 11.764}, "sites": [["Pd", "2a", 0, 0, 0], ["Pd", "4i", 0, 0, 0.3346], ["Pd", "4j", 0.5, 0, 0.1641], ["Pt", "4h", 0, 0.2405, 0.5], ["Pt", "8l", 0, 0.2541, 0.1649], ["Al", "2d", 0.5, 0, 0.5]], "relaxed_in": "r²SCAN", "starting_structure": "a calculated one from the Alexandria database"}, "ground_state": {"method": "r²SCAN", "program": "our DFT code", "energy_above_hull_meV_per_atom": 8, "magnetic_order": "none"}, "notes_on_the_results": {"notes": ["Within 1.5 eV of the Fermi level the density of states, per eV and atom and averaged over about 0.1 eV, is highest (1.51) at −0.15 eV. Within 1.5 eV of the Fermi level it is lowest (0.23) at the upper end of that range."]}, "run_times": {"this_property": ["Our DFT code, r²SCAN single point with density of states (12 atoms, 10×10×10 k-mesh, 19×19×19 k-mesh for the density of states): 1.8 min on 16 vCPUs (Intel Xeon)."]}}